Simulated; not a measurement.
{"formula": "Sr2Ca2P2O", "space_group": "I4/mmm", "property": "surface energy and band edges", "of": {"face": "(0 0 1)", "termination": "Sr, with P at 0.64 Å beneath it as cut"}, "method": {"name": "r²SCAN on a slab, with HSE06 for the band edges that are marked so", "program": "dft", "known_error": "In our tests on ten faces, ionisation energies were on average 0.4 eV off in HSE06 and 0.8 in r²SCAN, and up to 1.1 and 1.7 too low (MgO), and seven faces' affinities 0.3 and 0.4 eV off on average, and up to 0.9 and 1.2; the surface energy is untested."}, "notes": ["The band edges are the crystal's own, and leave out the face's states in the gap.", "The cut breaks 9.6 Sr–P (3.12 Å) bonds per nm², for the two new faces together.", "The slab is bare and stoichiometric. A learned potential (PET-OMat) chose its cut and starting positions, from which r²SCAN relaxed it, with its middle held. A reconstruction may have been missed.", "The remaining notes are on the crystal's structure and ground state.", "The gap in r²SCAN is typically 20 to 30% too narrow, by our tests."], "structure": {"cell": {"a": 4.56, "c": 15.808}, "sites": [["Sr", "4e", 0, 0, 0.1716], ["Ca", "4c", 0, 0.5, 0], ["P", "4e", 0, 0, 0.369], ["O", "2a", 0, 0, 0]], "relaxed_in": "r²SCAN", "starting_structure": "a calculated one, made by putting other elements into a structure from the Materials Project or the Crystallography Open Database and relaxing it with the learned potential PET-OMat", "slab": {"atoms": 21, "thickness_A": 23.7, "surface_cell": {"a": 4.56, "b": 4.56, "gamma": 90.0}}}, "values": {"surface_energy_J_per_m2": 0.54, "ionisation_energy_eV": 3.04, "electron_affinity_eV": 1.53, "ionisation_energy_hse06_eV": 3.27, "electron_affinity_hse06_eV": 1.39, "gap_at_face_eV": 1.37, "filled_surface_states_above_valence_top_eV": 0.14, "tensile_surface_stress_averaged_over_directions_N_per_m": 1.0, "outer_atoms_move_out_from_slab_middle_A": {"Sr": -0.06}}, "ground_state": {"method": "r²SCAN", "program": "dft", "energy_above_hull_meV_per_atom": 0, "magnetic_order": "none"}, "run_times": {"this_property": ["The learned potential PET-OMat, first guess at the structure, which DFT may not use (7 atoms): 6 s on 4 vCPUs (AMD EPYC).", "The learned potential PET-OMat, screening and relaxations of candidate slabs, 3 runs (at most 128 atoms): from 45 s (1 face) to 2.1 min (13 faces) on 16 vCPUs, summing to 3.7 min.", "r²SCAN relaxation in a fixed cell (14 atoms, 16 k-points, cell with vacuum, 5 steps): 11 s on 4 vCPUs (AMD EPYC).", "r²SCAN relaxation in a fixed cell, 9 runs (cell with vacuum): from 8 s (21 atoms, 16 k-points, 2 steps) to 1.7 min (84 atoms, 9 k-points, 6 steps) on 16 vCPUs (AMD EPYC), summing to 7.1 min.", "r²SCAN single point, 9 runs: from 6 s (7 atoms, 100 k-points) to 29 s (28 atoms, 9 k-points, cell with vacuum) on 4 vCPUs (AMD EPYC), summing to 2.4 min.", "r²SCAN single point, 12 runs (cell with vacuum): from 14 s (56 atoms, 3 k-points) to 84 s (84 atoms, 14 k-points) on 16 vCPUs (AMD EPYC), summing to 7.9 min.", "r²SCAN single point with band energies, 5 runs (cell with vacuum): from 12 s (21 atoms, 25 k-points, bands at 17 k-points) to 2.2 min (84 atoms, 14 k-points, bands at 13 k-points) on 16 vCPUs (AMD EPYC), summing to 8.2 min.", "r²SCAN single point with band energies (7 atoms, 75 k-points, bands at 1 k-point): 4 s on 4 vCPUs (AMD EPYC).", "HSE06 single point with band energies (7 atoms, 75 k-points, bands at 1 k-point): 16 s on 16 vCPUs (AMD EPYC).", "HSE06 single point, 5 runs (cell with vacuum): from 9 s (14 atoms, 9 k-points) to 2.4 min (56 atoms, 4 k-points) on 16 vCPUs (AMD EPYC), summing to 6.5 min.", "Together these used 9.1 vCPU-hours.", "These runs were for 5 cuts of its faces together."]}}